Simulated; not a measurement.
{"formula": "Cs4Pr6C2I13", "space_group": "I4_1/amd", "property": "Bader charges", "method": {"name": "r²SCAN+rVV10, with Bader's analysis of the density", "program": "our DFT code", "known_error": "In our tests on ten compounds of lanthanides with 4f in the core, our DFT code's charge on the lanthanide was 0.03 to 0.08 e higher than VASP's, and no other element's differed by more."}, "notes": ["Sites are numbered by element in the order of the structure's list, and are given only where an element's atoms differ by 0.05 e or more.", "A Bader charge is not an oxidation state: in a salt it's usually smaller, and in an alloy it also counts how the atoms share the space.", "Our own script averages the atoms' charges, and gives any maximum of the density on a bond between two like atoms of a non-metal or metalloid to those atoms.", "Electrons between the atoms, as in an electride, count as an atom's unless the density has a maximum there.", "The values leave out spin–orbit coupling.", "The remaining notes are on the crystal's structure and ground state.", "Pr is calculated as trivalent, with its 4f electrons held in the core, so their moment and levels are left out. Its PAW file is pslibrary's, regenerated with an added f projector that was set by agreement with VASP.", "Without a U, r²SCAN+rVV10 can turn an insulating oxide or halide with moments into a metal.", "r²SCAN+rVV10 can give a metal moments that are too large, or that the real one lacks, and can choose the wrong order."], "caution": "The crystal's structure or ground state is in some doubt; see the notes after the results.", "values": {"mean_charges_e": {"Cs": 0.85, "Pr": 1.57, "C": -1.47, "I": -0.76}, "charges_of_unlike_sites_e": {"Pr1": 1.67, "Pr2": 1.52}, "mean_basin_volumes_Å3": {"Cs": 44.3, "Pr": 22.6, "C": 15.9, "I": 51.7}}, "structure": {"origin_choice": 2, "cell": {"a": 17.982, "c": 12.632}, "sites": [["Cs", "16g", 0.1558, 0.4058, 0.875], ["Pr", "8e", 0, 0.25, 0.138], ["Pr", "16h", 0, 0.1094, 0.3763], ["C", "8e", 0, 0.25, 0.3201], ["I", "4a", 0, 0.75, 0.125], ["I", "16g", 0.3255, 0.5755, 0.875], ["I", "16h", 0, 0.0717, 0.1191], ["I", "16h", 0, 0.0765, 0.6343]], "relaxed_in": "r²SCAN+rVV10", "starting_structure": "a calculated one from the Materials Project"}, "ground_state": {"method": "r²SCAN+rVV10", "program": "our DFT code", "energy_above_hull_meV_per_atom": 18, "magnetic_order_without_4f_moments": "ferromagnetic", "kind_of_order_is_decided_in_this_method": false}, "notes_on_the_results": {"notes": ["The remaining notes are on the crystal's structure and ground state.", "The magnetic order is undecided, since a rougher run with opposed spins, which are slight within the atomic spheres, ended near or below parallel spins and wasn't followed up.", "The ground state leaves out spin–orbit coupling, which would change its few states at the Fermi level."]}, "run_times": {"this_property": ["Our DFT code, r²SCAN+rVV10 single point with Bader charges (50 atoms, 45 k-points, spin-polarised): 7.5 min on 16 vCPUs (Intel Xeon)."]}}